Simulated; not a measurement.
{"formula": "HgCd2NpO6", "space_group": "R3", "property": "effective masses", "method": {"name": "r²SCAN without spin–orbit coupling or phonons, as the bare bands' conductivity masses, averaged over each edge's carriers at 300 K", "program": "The DFT code and BoltzTraP2 26.3.1"}, "notes": ["A carrier's mass is the harmonic mean over directions.", "The distance to the next band is the least at one k-point, among the states within 0.1 eV of the edge.", "The masses are averaged over magnetic domains.", "The moments are held in their order, which a real crystal may have lost at 300 K. Another order, even of nearly the same energy, can halve or double a heavy mass.", "Values are capped at 50 mₑ. A heavier mass is only rough, and the interpolation's noise can make it far too light.", "In reality an actinide's 5f bands are much changed by spin–orbit coupling and by correlation, which are left out, so the figures for any edge that is made of them are only a rough guide.", "The remaining notes are on the crystal's structure and ground state.", "A partly filled 5f shell has several states in r²SCAN, and a calculation can end in one that is up to 0.1 eV per atom above the lowest, with another gap and another ranking of the magnetic orders.", "The ground state's moments on neptunium are the spins alone, without the orbital moments that spin–orbit coupling brings. The real moments on neptunium, and their order, may be quite different, or they may vanish.", "r²SCAN puts the filled 5f levels of neptunium too high and the empty ones too low, so the real gap may be much wider than r²SCAN's, as it was by 1.5 to 2 eV in our tests of three dioxides.", "With spin–orbit coupling a gap in r²SCAN is usually too narrow, so it needn't be nearer the real one than the gap without.", "r²SCAN can choose the wrong magnetic order, or give one to a crystal that really has none."], "caution": "Some of these results are doubtful; see the notes after them.", "structure": {"cell": {"a": 5.717, "c": 15.08}, "sites": [["Hg", "3a", 0, 0, 0], ["Cd", "3a", 0, 0, 0.2148], ["Cd", "3a", 0, 0, 0.7253], ["Np", "3a", 0, 0, 0.5118], ["O", "9b", 0.0068, 0.721, 0.599], ["O", "9b", 0.0378, 0.3415, 0.1076]], "relaxed_in": "r²SCAN", "starting_structure": "a calculated one from the Alexandria database"}, "values": {"electron_mass_mₑ": 2.1, "electron_masses_by_direction_mₑ": {"in the ab plane": 1.9, "along c": 2.4}, "electron_density_of_states_mass_mₑ": 2.0, "effective_density_of_conduction_states_at_300_K_per_cm3": 6.9e+19, "distance_to_the_next_conduction_band_of_its_spin_eV": 0.2, "hole_mass_mₑ": "over 50", "hole_masses_by_direction_mₑ": {"in the ab plane": "over 50", "along c": "over 50"}, "hole_density_of_states_mass_mₑ": 30, "effective_density_of_valence_states_at_300_K_per_cm3": 4.1e+21, "distance_to_the_next_valence_band_of_its_spin_eV": 0.14}, "ground_state": {"method": "r²SCAN", "program": "dft", "energy_above_hull_meV_per_atom": 68, "magnetic_order": "antiferromagnetic"}, "notes_on_the_results": {"notes": ["Holes: 320 mₑ in the ab plane and 720 along c, with a harmonic mean of 390. Their density-of-states mass, with all bands and valleys, is 29.8 mₑ. At the edge's own wavevector, the next band of its spin lies 0.37 eV lower. Among the states within 0.1 eV of the edge, that vertical distance falls to about 0.14 eV.", "The gap of these bands, 1.78 eV, is well under HSE06's, 3.01, so their edges may be other states than the real ones, or have other shapes.", "The magnetic cell is twice as large as the crystal's primitive cell. That folds the bands, so the next band can be the same one, brought from another wavevector."], "on_the_method": {"known_error": "We have no test on magnets or on bands as narrow as its holes', whose masses depend strongly on the functional, and whose real carriers often hop as small polarons."}}, "run_times": {"this_property": ["r²SCAN single point with band energies, 5 runs (20 atoms, 160 k-points, spin-polarised): from 69 s (bands at 7 k-points) to 18 min (bands at 303 k-points) on 16 vCPUs, summing to 39 min.", "BoltzTraP2, band interpolation and Boltzmann transport (20 atoms, 14 bands, 368 irreducible k-points): 9 s on 4 vCPUs (AMD EPYC).", "Together these used 11 vCPU-hours."]}}